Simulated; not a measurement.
{"formula": "MgGaON", "space_group": "Pca2_1", "property": "orbital make-up of the electronic states", "method": {"name": "r²SCAN, with Löwdin's projections of the states", "program": "our DFT code", "known_error": "In our tests on 61 crystals, our DFT code and VASP agreed within 0.05 eV on a centre and 1 point on a share nine times in ten, but another choice of orbitals often changes a share by 10 to 60% of itself, and typically moves a centre by 0.1 eV, or by 0.3 for an early metal's d and 0.7 for a metal's p."}, "notes": ["Our DFT code projects the states on free atoms' orbitals, made orthogonal by Löwdin's method, and our own script averages over energy, so counts and shares are approximate.", "A shell's centre is the mean energy of the middle 80% of its filled states, over all its element's atoms, and its marks are the means around their 10% and 90% points. Its count includes its share of the bonds, so a formally empty shell has one too.", "What a shell has below the lowest energy that is counted, as in the 2s bands of N, O and F, is left out, so its count can be short.", "Energies are from the valence-band top, and states are counted down to −12 eV, or −17 for Ga 4s. A shell may have gaps between its marks, so its centre is a mean and needn't be a level. Weight in a distant band can pull a mark far out, and the centre too.", "The shares of the highest filled and the lowest empty state are means over any states that are degenerate with them. Those within 0.3 eV can differ, since a flatter band nearby can outweigh that state.", "The remaining notes are on the crystal's structure and ground state.", "The gap in r²SCAN is typically 20 to 30% too narrow, by our tests."], "caution": "Some of these results are doubtful; see the notes after them.", "structure": {"cell": {"a": 5.605, "b": 6.443, "c": 5.193}, "sites": [["Mg", "4a", 0.0857, 0.1283, 0], ["Ga", "4a", 0.0879, 0.6137, 0.007], ["O", "4a", 0.0744, 0.131, 0.6138], ["N", "4a", 0.0921, 0.6186, 0.6375]], "relaxed_in": "r²SCAN", "starting_structure": "a calculated one from the Open Quantum Materials Database"}, "values": {"filled_shells": {"Ga 4s": {"electrons_per_atom": 0.7, "centre_eV": -6.68, "lower_mark_eV": -14.7, "upper_mark_eV": -2.9}, "Ga 4p": {"electrons_per_atom": 1.0, "centre_eV": -3.6, "lower_mark_eV": -9.5, "upper_mark_eV": -1.0}, "O 2p": {"electrons_per_atom": 5.3, "centre_eV": -3.22, "lower_mark_eV": -4.9, "upper_mark_eV": -1.8}, "N 2p": {"electrons_per_atom": 4.4, "centre_eV": -1.92, "lower_mark_eV": -5.1, "upper_mark_eV": -0.5}}, "shares_within_0.3_eV_of_the_valence_band_top_percent": {"N 2p": 83, "O 2p": 6, "Ga 4p": 5, "the rest": 5}, "shares_within_0.3_eV_of_the_conduction_band_bottom_percent": {"Ga 4s": 19, "N 2p": 4, "O 2p": 2, "Ga 4p": 2, "the rest": 74}, "shares_of_the_highest_filled_state_percent": {"N 2p": 85, "O 2p": 6, "Ga 4p": 5, "Ga 4s": 1, "the rest": 4}, "shares_of_the_lowest_empty_state_percent": {"Ga 4s": 20, "N 2p": 1, "the rest": 79}}, "ground_state": {"method": "r²SCAN", "program": "our DFT code", "energy_above_hull_meV_per_atom": 131, "magnetic_order": "none"}, "notes_on_the_results": {"notes": ["The rest of the states lies in shells that aren't named, such as most elements' outer s, or in no orbital, as between the atoms. At the conduction-band bottom it is so large that the named shells are a poor description. Most metals' empty p shells aren't projected on, so their neighbours' counts and shares take in part of that weight."]}, "run_times": {"this_property": ["Our DFT code, r²SCAN single point with density of states (16 atoms, 100 k-points, 990-point k-mesh for the density of states): 29 s on 16 vCPUs (AMD EPYC)."]}}